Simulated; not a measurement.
{"step": "Ni(dmap)2* → Ni(CH3N(CH3)CH2C(CH3)O)(dmap)* + H*", "covered_by": "dmap*, 2 in the cell, or 1.3 a nm²", "abbreviations": {"dmap": "1-dimethylamino-2-propoxide, C5H12NO"}, "face": "NiSi(111)", "about": "Part of a network of reactions for the thermal atomic layer deposition of NiSi on itself. The slab was cut from the crystal at rev-vdW-DF2's lattice (a = 5.156, b = 3.364, c = 5.600 Å), and is 8.2 Å thick, with its lowest 57% of atoms held and Ni and Si outermost. In rev-vdW-DF2 it had the lowest surface energy, by only 1 to 3%, of 39 endings of 9 low-index faces that aren't polar, each in its smallest cell, at chemical potentials midway between those of the film's equilibria with its two neighbouring solids. In rev-vdW-DF2's tests of this slab with Cl, CO and an adatom, a finer k-mesh than the energies' moved an energy of adsorption by up to 0.01 eV (0.8%), a wider cell (where the site was the same) by 0.009 eV (0.7%), and more held layers by 0.03 eV (2.3%), where the percentages are of those energies' mean size.", "method": "Plane-wave PAW DFT in our DFT code. rev-vdW-DF2 made the structures and vibrations, from starts that learned potentials proposed, and r²SCAN+rVV10, optB88-vdW and RPBE are single points on those structures. optB88-vdW is close kin to rev-vdW-DF2, so their agreement shows little. RPBE has no dispersion, so it binds large fragments too weakly, to the slab and to each other. A star marks what is adsorbed. Energies are electronic, with no zero-point energy unless they say so. PET-MAD ran with D3 dispersion. The slab is Ni56Si64, with its lowest 68 atoms held, in a cell of 1.54 nm² by 27.5 Å, with a dipole correction. Its k-mesh is 2×2 shifted for structures and 3×3 shifted for energies, which are extrapolated from a Gaussian smearing of 0.2 eV. Each energy had a search for lower electronic states. rev-vdW-DF2's also tested for a magnet, and the other methods have spin only where it found one. In a bond or a structure the slab's atoms are marked (s) and the layer's (l), and z is from the slab's highest atom under the layer alone. Atoms count as bonded within 1.22 times the sum of their covalent radii plus 0.1 Å, and hollows of different stacking aren't told apart. Wavenumbers are with the slab held still, so by the reduced mass the stretch of a bond to one of its atoms is too low, by up to about half where that atom is much the lighter. The layer is held still too, so the stretch of a heavy atom's bond to one of its light atoms can be several times too low. The layer's copies are spectators, and whatever the equation names is added to them. Every structure has that same count, which stay whole on the slab but are arranged anew, and its energy is taken against the layer alone, as its own search arranged it, which needn't be the lowest way. What is added can squeeze the spectators into the rest of a small cell, which can cost more than on a wide face at this coverage. Only a metal atom that is added, bare or in a complex, may bond to spectators, and not if one of its ligands is their like. Any other bond to one counts as another species, and so as another step. Whether such a layer would form, or last at a process's temperature, isn't tested here. Each reactant and product is at its lowest found, in a cell of its own with the whole layer. But Ni(dmap)2* was sought by landing the free molecule, so a lower form may lie behind a barrier. A path may pass through such a form, and the values still count from the given one.", "the_layer_alone_in_rev-vdW-DF2": {"copies_by_their_bonds": {"N to 1 Si; O to 1 Si": 2}}, "search": "The learned potential PET-MAD began 18 scans and 40 guesses with the bonds half made, tried tops in 112 further arrangements of the spectators, and refined the lowest. A further search put DFT's top on the clean face among the spectators. Another search began from a low pose of Ni(dmap)2* that DFT had relaxed, and DFT also tried pulling that apart. DFT tried only the lowest few paths, and a lower one may exist. Moves between sites, of the spectators too, are taken to be faster than the step.", "known_errors": ["Against 15 barriers of small molecules on Ru, Rh, Ir and NiAl, derived from measurements (three are those of functionals that match molecular beams, one of them RPBE), the mean absolute error was 0.41 eV (46% of the mean size) in rev-vdW-DF2, 0.50 (55%) in r²SCAN+rVV10, 0.35 (39%) in optB88-vdW and 0.16 (18%) in RPBE. On average rev-vdW-DF2 put the 7 from the gas 0.56 eV (77%) too low, the 5 splittings on the surface 0.29 eV (31%) too low and the 3 recombinations 0.28 eV (22%) too high. In rev-vdW-DF2, 29 differences between them of over 0.2 eV (0.87 on average) were 58% off, and 86% had the right sign. So rev-vdW-DF2 missed our pass mark (0.2 eV and 25%, with differences under 50% off and 85% right in sign). RPBE met it. Trends between faces are barely tested. No measured case had a halogen, a precursor or a large ligand, or was on Mo or a silicide.", "In all 26 whole reactions that were checked against tabulated enthalpies (of metal halides, carbonyls and RuO₄), all four methods put the way from the gaseous precursor to the film too far uphill, by a mean 1.6 to 1.9 eV a molecule (47% to 57% of the mean size). Their spread doesn't show this error, and how it's shared among the steps is unknown.", "That check is of clean faces. Among spectators only two values were checked, water's binding among O on Ru and CO's barrier to burning among O on Rh (with 0.44 of a layer, against the measured 0.5), and the mean absolute error was 0.18 eV (20% of the mean size) in rev-vdW-DF2, 0.33 (37%) in r²SCAN+rVV10, 0.18 (21%) in optB88-vdW and 0.27 (30%) in RPBE. These are too few for a pass.", "A lower arrangement may exist. A fragment that is no step's reactant has seldom had such a start.", "Of 161 random states and tops on covered faces, a search twice as long from another seed found one lower by over 0.1 eV for 29 (18%), by 1.12 eV at most, and only a higher one for 25. It found one for 1 of the 2 that had none.", "In 14 random cases with no spin in the narrower cells, VASP's r²SCAN+rVV10 gave the saddles' heights over their two ends within 0.008 eV of this program's on average (1.0% of their mean size), and 0.04 eV at worst."], "outcome": "The top is a saddle that was converged on DFT's forces, with a negative curvature along its mode. DFT relaxations from its two sides gave the structures before and after it. Those could stop at 0.05 eV/Å, so either may be a shelf and no true minimum.", "top_above_the_reactants_eV": {"covered": {"r²SCAN+rVV10": 2.21, "optB88-vdW": 2.3, "RPBE": 2.16}, "clean": {"rev-vdW-DF2": 1.87, "r²SCAN+rVV10": 1.96, "optB88-vdW": 1.97, "RPBE": 2.04}}, "top_above_the_free_molecule_eV": {"covered": {"r²SCAN+rVV10": -2.29, "optB88-vdW": -2.37, "RPBE": -0.01, "signs": "too near zero to tell"}, "clean": {"rev-vdW-DF2": -2.84, "r²SCAN+rVV10": -3.11, "optB88-vdW": -2.9, "RPBE": -0.68}}, "rise_of_the_top_from_the_clean_face_eV": {"r²SCAN+rVV10": 0.82, "optB88-vdW": 0.53, "RPBE": 0.67, "signs": "agree"}, "entrance": "PET-MAD pressed the molecule through the layer onto the slab and lifted it off in several ways, and DFT relaxed only the highest point of the lowest one or two, with the height of its centre held and springs that keep its bonds from stretching far, which can raise it. A point whose layer then moved by over 0.8 Å is passed over, so the easiest way in may be lower. It lay 6.0 Å from the slab, and at -0.09 eV against the free molecule in rev-vdW-DF2. So no clear barrier over the gas was seen, but the potential may hide one further in. The layer moved by up to 0.4 Å in that relaxation, so a point further in may lie higher.", "rates": {"about": "By transition-state theory, at kT/h over the highest in free energy of the top and the two sides, with no tunnelling, diffusion or count of equivalent paths. Where two fragments meet, a constant is per site, and is to be multiplied by both coverages. The adsorbate's atoms vibrate harmonically on a rigid slab, with imaginary modes and those under 50 cm⁻¹ raised to that, which understates the entropy of what is loosely bound. They leave out the layer's own vibrations and the entropy of its arrangements. The products apart have no energy here, so no rise to them is counted.", "°C": [200, 300, 400], "forward": {"rev-vdW-DF2_zero_point_change_to_the_top_eV": -0.24, "rev-vdW-DF2_prefactor_over_the_top_at_300_°C_per_s": "4.9e+14", "log10_rate_constant_per_s": {"rev-vdW-DF2": [-5.7, -2.0, 0.6], "r²SCAN+rVV10": [-6.5, -2.6, 0.0], "optB88-vdW": [-7.4, -3.5, -0.6], "RPBE": [-5.9, -2.2, 0.4], "range": [1.7, 1.5, 1.2], "range_without_RPBE": [1.7, 1.5, 1.2]}}, "from_the_gas": {"about": "Of an ideal gas that is trapped at every collision, and then either leaves or takes this step, on 15 sites a nm². It assumes a free way to where the path begins, which may be a ready hole in the layer, so the real chance may be orders of magnitude lower.", "collisions_per_site_and_s_at_10_Pa": [5000.0, 4500.0, 4200.0], "log10_chance_per_collision_if_the_way_in_is_free": {"rev-vdW-DF2": [0.0, 0.0, 0.0], "r²SCAN+rVV10": [0.0, 0.0, 0.0], "optB88-vdW": [0.0, 0.0, 0.0], "RPBE": [-2.0, -2.2, -2.2], "range": [2.0, 2.2, 2.2], "range_without_RPBE": [0.0, 0.0, 0.0]}}}, "in_rev-vdW-DF2": {"apart": {"Ni(dmap)2*": "Ni to 2 Ni and 3 Si; O to 1 Si (×2)"}, "along_the_path": {"before": {"eV_against_the_top_on_the_structures_mesh": -0.39, "parting_C6–H7_Å": 1.12, "bonded": "Ni to 2 Ni and 3 Si; O to 1 Si"}, "top": {"eV_against_the_top_on_the_structures_mesh": 0.0, "parting_C6–H7_Å": 1.49, "bonded": "Ni to 2 Ni and 3 Si; H to 1 Si; O to 1 Si"}, "after": {"eV_against_the_top_on_the_structures_mesh": -0.53, "parting_C6–H7_Å": 3.13, "bonded": "Ni to 2 Ni and 3 Si; H to 1 Si; O to 1 Si"}}, "at_the_top": {"bonds_to_the_slab_Å": {"Ni1–Si(s)": [2.24, 2.29, 2.56], "Ni1–Ni(s)": [2.56, 2.65], "H7–Si(s)": [1.71], "O27–Si(s)": [1.71]}, "own_bonds_Å": {"C2–C6": 1.51, "Ni1–O8": 2.02, "C6–O8": 1.29, "C6–C9": 1.54, "C9–N12": 1.46, "N12–C13": 1.45, "N12–C17": 1.45, "C21–C25": 1.52, "Ni1–O27": 2.04, "C25–O27": 1.45, "C25–C28": 1.54, "C28–N31": 1.47, "N31–C32": 1.45, "N31–C36": 1.45}, "bader_charge_e": -1.33, "bader_charges_e": {"Ni1": 0.13, "C2": 0.02, "C6": 0.73, "O8": -1.12, "C9": 0.33, "N12": -0.95, "C13": 0.34, "C17": 0.35, "C21": 0.01, "C25": 0.47, "O27": -1.33, "C28": 0.32, "N31": -0.96, "C32": 0.35, "C36": 0.35}, "work_function_eV": {"the_layer_alone": 3.06, "with_it": 2.86}, "wavenumbers_cm-1": "744i 44 56 60 61 72 87 89 93 102 114 116 121 145 151 167 196 198 212 228 234 244 257 262 268 285 301 314 333 348 353 387 421 425 435 462 503 528 559 699 793 830 853 858 879 905 916 936 1005 1022 1023 1037 1037 1040 1042 1077 1080 1084 1111 1123 1138 1141 1162 1183 1222 1251 1257 1261 1272 1315 1328 1333 1337 1342 1364 1383 1388 1389 1403 1405 1414 1421 1425 1427 1431 1432 1433 1436 1441 1443 1446 1448 1455 1457 2777 2782 2791 2800 2829 2831 2922 2927 2929 2932 2949 2966 2970 2974 2977 2979 2984 2994 3005 3022 3024 3037 3037", "to_the_nearest_spectators_Å": ["H3–H(l) 2.10", "H10–H(l) 2.15"]}}, "notes_on_the_results": {"doubts": ["In rev-vdW-DF2 1 of 6 starts of Ni(dmap)2* on the clean face didn't stay as they were. The lowest of those became Ni(dmap)* + dmap*, 0.53 eV above the given state, which may be short-lived."]}, "run_times": ["a search for a fragment's layers with the learned potential PET-MAD (272 atoms): 9,160 s on 16 vCPUs (AMD EPYC).", "anneals by molecular dynamics, and relaxations with a learned potential, and not DFT (158 atoms): 177 s on one shared H100.", "relaxations with a learned potential, and not DFT (158 atoms): 1 s on one shared H100.", "rev-vdW-DF2 relaxation of a slab in our DFT code, 4 runs (158 atoms): 299 to 926 s each on 16 vCPUs (AMD EPYC).", "rev-vdW-DF2 single point on a slab in our DFT code, with a search for lower electronic states, 3 runs (158 atoms): 63 to 1,225 s each on 16 vCPUs (AMD EPYC, Intel Xeon).", "a search for a fragment's poses with the learned potential PET-MAD (159 atoms): 4,550 s on 16 vCPUs (Intel Xeon).", "a search for a step's saddles with the learned potential PET-MAD, 4 runs (159 to 197 atoms): 2,618 to 4,275 s each on 16 vCPUs (AMD EPYC, Intel Xeon).", "a search for a fragment's poses among spectators with the learned potential PET-MAD (197 atoms): 2,954 s on 16 vCPUs (Intel Xeon).", "rev-vdW-DF2 search for a saddle and its ends in our DFT code, with the learned potential PET-MAD choosing the steps, 5 runs (197 atoms): 2,157 to 11,547 s each on 16 vCPUs (Intel Xeon).", "r²SCAN+rVV10 single point on a slab in our DFT code, with a search for lower electronic states, 2 runs (158 to 197 atoms): 477 to 638 s each on 16 vCPUs (Intel Xeon).", "optB88-vdW single point on a slab in our DFT code, with a search for lower electronic states, 2 runs (158 to 197 atoms): 124 to 356 s each on 16 vCPUs (Intel Xeon).", "RPBE single point on a slab in our DFT code, with a search for lower electronic states, 2 runs (158 to 197 atoms): 123 to 132 s each on 16 vCPUs (AMD EPYC, Intel Xeon).", "a run of our DFT code that needed more memory (197 atoms): 1,480 s on 16 vCPUs (Intel Xeon).", "rev-vdW-DF2 single point on a slab in our DFT code, with a search for lower electronic states (197 atoms): 407 s on 32 vCPUs (AMD EPYC).", "rev-vdW-DF2 force constants of an adsorbate by finite differences in our DFT code, 7 runs (197 atoms): 981 to 1,285 s each on 16 vCPUs (AMD EPYC)."]}